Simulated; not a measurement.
{"formula": "La7PN5", "space_group": "Cmcm", "property": "band gap", "method": {"name": "HSE06, without phonons or spin–orbit coupling", "program": "dft", "known_error": "In our tests HSE06 closed several narrow gaps, of up to 0.3 eV, and an optical one of 0.75 eV. A zero can also be false where the real crystal has a lower symmetry."}, "notes": ["The calculation keeps the crystal's symmetry, so it could miss a gap that needs orbitals or charges to order, or atoms to pair."], "structure": {"cell": {"a": 3.844, "b": 12.487, "c": 22.391}, "sites": [["La", "4c", 0, 0.4838, 0.25], ["La", "8f", 0, 0.0832, 0.6029], ["La", "8f", 0, 0.1829, 0.1659], ["La", "8f", 0, 0.3627, 0.5323], ["P", "4c", 0, 0.805, 0.25], ["N", "4a", 0, 0, 0], ["N", "8f", 0, 0.2759, 0.0735], ["N", "8f", 0, 0.4467, 0.6426]], "relaxed_in": "r²SCAN", "starting_structure": "a calculated one from the Alexandria database"}, "values": {"band_gap_eV": 0.0}, "ground_state": {"method": "r²SCAN", "program": "dft", "energy_above_hull_meV_per_atom": 6, "band_gap_eV": 0.0, "magnetic_order": "none"}, "run_times": {"this_property": ["HSE06 single point with band energies (26 atoms, 40 k-points, bands at 7 k-points): 52 s on 32 vCPUs (AMD EPYC)."]}}